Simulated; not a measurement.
{"formula": "Sc2MgFeC", "space_group": "P4/mmm", "property": "magnetocrystalline anisotropy and orbital moments", "method": {"name": "r²SCAN with spin–orbit coupling, in the projected form, by second variation, summed by tetrahedra", "program": "dft", "known_error": "On 20 ferromagnetic metals in our tests, given their measured structures and orders, it had the measured easy direction for 16 and the anisotropy constant within a factor of two for 10, but another order can reverse its sign. r²SCAN has no unique form for spins that can tilt. On 60 random magnets with small cells, in the DFT code but with smearing, older PAW data and coarser k-meshes, the spin–orbit part in its multicollinear form, which we trust less, differed from the projected form's by a median of 21%, and had the other sign for 6. In the projected form, second variation came within 10% of self-consistent runs for 56 of the 58 of those that had both."}, "notes": ["The anisotropy is for 0 K, and includes the dipolar energy. We haven't tested the orbital moments against measurements.", "The remaining notes are on the crystal's structure and ground state.", "r²SCAN puts the magnetic metals Cr, Fe and Co too low in energy beside many of their compounds, so one that has been made can seem unstable, most of all where that element is among its competing phases.", "r²SCAN can give a metal moments that are too large, or that the real one lacks, and can choose the wrong order."], "values": {"anisotropy_constant_MJ_per_m3": 0.26, "anisotropy_energy_meV_per_magnetic_atom": 0.13, "easy_axis": "c", "direction_is_clear_of_the_k_point_error": true, "orbital_moments_μB": {"spins along c": {"Fe": 0.054}, "spins along a": {"Fe": 0.026}}}, "structure": {"cell": {"a": 4.661, "c": 3.748}, "sites": [["Sc", "2e", 0, 0.5, 0.5], ["Mg", "1a", 0, 0, 0], ["Fe", "1c", 0.5, 0.5, 0], ["C", "1d", 0.5, 0.5, 0.5]], "relaxed_in": "r²SCAN", "starting_structure": "a calculated one from the Alexandria database"}, "ground_state": {"method": "r²SCAN", "program": "dft", "energy_above_hull_meV_per_atom": 96, "magnetic_order": "antiferromagnetic"}, "notes_on_the_results": {"notes": ["In the calculated order, spins are opposed in all of the Fe–Fe pairs at 3.75 Å and in all at 4.66 Å. The real crystal's pattern can be another.", "Spin–orbit coupling is added to the collinear state by second variation. In r²SCAN the spin moments within atomic spheres are Fe ±1.86 μB.", "The easy axis is c. Spins at right angles to it, along a, cost 0.131 meV per magnetic atom more, so K = 0.258 MJ/m³, to within about 0.003 from the k-points and how they are summed.", "In meV per magnetic atom, the energy along a less that along c is made of +0.135 from spin–orbit coupling in second variation with smearing, +0.003 from removing the smearing and −0.006 from the dipolar fields between the atoms (without a sample's shape). Half the change in each element's spin–orbit energy is Sc +0.001, Mg +0.002, Fe +0.128, C −0.001. That splits what two elements cause together equally between them, and would add up to the first part if second order were exact.", "Orbital moments are means over a site's atoms, projected on orthogonalised (Löwdin) atomic orbitals, in second variation, and positive where parallel to the atom's spin.", "The dipolar part is summed over the spin density of the run without spin–orbit coupling. It leaves out each atom's field on itself, taking an atom to be all the points that lie nearest to it. With touching spheres as the atoms, it would be −0.016 meV per magnetic atom, in place of −0.006.", "In its projected form, r²SCAN sees the spin density only along the direction that is being tested, so a tilt of the spins away from that direction has no exchange field.", "The finest k-mesh has 2,048 points. The directions' energies are summed on it by tetrahedra, which have no smearing but converge more slowly with the k-mesh. The density, the spin and orbital moments and the elements' shares have a Gaussian smearing of 0.1 eV. The PAW data and the cutoff, of 561 eV, are the defaults of the DFT code."]}, "run_times": {"this_property": ["r²SCAN single point (10 atoms, 256 k-points, spin-polarised): 32 s on 4 vCPUs (Intel Xeon).", "NumPy and SciPy, dipolar sum over the spin density: 9 s on 4 vCPUs (Intel Xeon).", "r²SCAN single point with force-theorem magnetic anisotropy, continued from the converged state (10 atoms, 256 k-points, 2,048-point k-mesh for the non-self-consistent bands, spin-polarised): 3.6 min on 4 vCPUs (Intel Xeon).", "Together these used 17 vCPU-minutes."]}}